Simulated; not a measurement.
{"material": "amorphous SiO₂/largely crystalline HfO₂ with an oxide layer of 50% Ba and 50% Sr", "family": "dipole layers between amorphous silica and largely crystalline hafnia", "design": {"dopant": "Ba", "codopant": "Sr", "share": 50}, "added_cations_1e14_per_cm2": {"Ba": 3.63, "Sr": 3.63}, "method": "Learned potentials made this structure. NEP89 quenched the two films, and PET-MAD relaxed them, and then, with every mass set to 25 u, melted the middle of the stack at 5000 K, held it at 3200 K for 4.5 ps, cooled it to 1400 K in 9 ps and then to 100 K, and relaxed it. r²SCAN at 500 eV (PAW, Γ point, dipole correction) then relaxed it for up to 12 steps, towards 0.12 eV/Å. Atoms tagged 0 stayed where the potentials put them, and those tagged 2 moved as one body. The undoped stacks' and crystalline oxides' values were calculated beforehand in the DFT code, with the same PAW files. A threshold shift is the vacuum step of a blank, which is the same stack with a layer of HfO₂, less this stack's.", "check_against_measurements": "This method missed its check: for six elements, differences between mean shifts were 0.32 V off, where 0.25 was allowed and predicting no change gives 0.44. That supports a large change's direction, and not its size. The other quantities are unchecked. No measured shift was compared for Ba. Measured with Sr alone, in other stacks: the most negative of five caps of unknown dose (Kirsch et al., Applied Physics Letters, 2008), whose shifts were 0.25 to 0.6 V in size (Sivasubramani et al., VLSI Symposium 2007).", "limits": "There is no silicon channel, gate metal or fixed charge, and the layer was put at the interface by hand. The potentials have no explicit long-range electrostatics. PET-MAD's energies favour large dipoles more than r²SCAN's do, so it probably exaggerates differences between layers. The slab's free faces can set its gap. The melt's height is fixed by an assumed volume for each oxide, which the added thickness mostly repeats.", "note": "This is one small glass. Its step scatters from glass to glass by 0.6 to 1.2 V, depending on the layer, so only the mean of many is a prediction. A state's shares are as the DFT code divides it among the atoms, and another division would give other shares.", "zero_of_the_shifts": "The blank only adds HfO₂ to HfO₂, which should shift nothing, yet its vacuum step lies 0.26 ± 0.05 V from that of the stack with no layer, for an unknown cause. So the zero of these shifts is unsure by about that much, and those from the blank were mostly more negative than the measured ones.", "threshold_shift_of_all_cells_V": {"mean": -1.174, "standard_error": 0.09, "cells": 127, "mean_from_the_stack_with_no_layer": -0.912}, "r2SCAN": {"vacuum_step_hafnia_less_silica_eV": -0.422, "slab_gap_eV": 3.825, "highest_filled_state_shares": {"O": 0.95, "Si": 0.03, "Hf": 0.0, "Ba": 0.0, "Sr": 0.01}, "lowest_empty_state_shares": {"O": 0.63, "Si": 0.2, "Hf": 0.01, "Ba": 0.1, "Sr": 0.07}, "threshold_shift_V": -0.544, "largest_force_left_eV_per_angstrom": 0.066, "dopants": {"Ba": {"effective_coordination_number": 4.56, "oxygen_bond_angstrom": 2.645, "share_of_its_oxygens_on_Si": 0.89, "share_of_its_oxygens_on_Hf": 0.33}, "Sr": {"effective_coordination_number": 4.72, "oxygen_bond_angstrom": 2.48, "share_of_its_oxygens_on_Si": 0.78, "share_of_its_oxygens_on_Hf": 0.52}}, "Si_O_Si_bridges": 38, "oxygens_on_one_Si": 20, "O_O_bonds": 0}, "HSE06_on_that_structure": {"vacuum_step_hafnia_less_silica_eV": -0.509, "slab_gap_eV": 4.813}, "structure_from_the_learned_potentials": {"cell_angstrom": [10.5, 10.5, 29.0], "elements": "O Si Si Si O O O Si O O O O O O O Si O O Si Si O O Si O O Si O O Si O Si O Si O Si O O O Si O O O O O Si Si O O O Si O O O O Si O O Si O O O O O Si O Si O Si Si Si O O O O Hf O O O Hf Hf O Hf O Hf Hf O O Hf O O O O Hf O O O O Hf Hf O O O Hf O O Hf O O O O Hf O Hf Hf O O Hf Hf Hf O O O O O O O O O Hf O O Hf Hf Hf Hf O O O O Hf O O O O O Ba O O Ba Sr Ba O O Sr Ba Sr O O O Sr", "tags": "0001010110010101001110110111000101111000000100001001010101111010110001011212121111122222121211121222222211212221121212112122121111212212112221111111111111111111", "positions_angstrom": [[7.743, 0.365, 5.396], [9.655, 6.299, 8.015], [7.18, 1.645, 6.271], [8.772, 6.894, 11.032], [1.966, 5.513, 5.598], [9.377, 2.352, 9.899], [10.245, 7.582, 7.23], [3.306, 7.286, 13.361], [1.169, 1.788, 10.896], [6.762, 8.245, 5.201], [7.498, 1.3, 7.849], [6.672, 2.209, 13.055], [8.402, 5.485, 7.364], [7.578, 4.596, 16.013], [0.429, 5.288, 7.936], [1.278, 9.654, 16.733], [3.124, 0.401, 6.622], [3.268, 7.054, 7.36], [3.563, 5.565, 16.11], [2.189, 3.08, 11.002], [7.277, 6.381, 11.378], [9.973, 4.476, 5.644], [6.007, 5.974, 12.37], [6.759, 6.035, 13.85], [5.882, 6.712, 7.189], [0.768, 5.526, 12.664], [8.809, 8.453, 11.466], [7.378, 10.213, 9.976], [1.796, 0.036, 7.492], [5.55, 1.588, 6.072], [4.544, 6.226, 7.947], [4.702, 6.98, 12.525], [3.195, 3.532, 8.039], [9.194, 6.749, 9.48], [6.852, 1.448, 14.48], [10.077, 10.293, 10.021], [8.436, 1.444, 15.026], [1.057, 1.199, 8.387], [6.973, 10.341, 8.398], [4.412, 6.795, 5.062], [4.245, 4.676, 7.565], [9.366, 8.758, 5.21], [4.045, 2.17, 8.147], [5.528, 4.515, 12.027], [7.913, 9.271, 5.791], [8.308, 4.665, 5.967], [7.144, 5.593, 5.163], [2.264, 9.379, 8.538], [3.419, 2.486, 11.824], [2.872, 6.86, 5.782], [5.365, 10.351, 8.04], [4.518, 6.471, 9.501], [7.734, 9.245, 7.439], [3.1, 8.85, 13.508], [6.051, 6.814, 5.577], [8.868, 0.344, 12.31], [7.751, 3.126, 5.941], [8.765, 10.026, 10.953], [5.659, 8.959, 18.039], [3.501, 6.266, 17.559], [1.996, 6.635, 12.529], [1.903, 3.441, 7.027], [9.955, 6.098, 11.818], [0.908, 4.65, 6.504], [1.309, 4.216, 11.813], [6.66, 5.806, 15.47], [0.64, 10.018, 6.521], [0.274, 8.526, 6.03], [4.538, 0.976, 7.19], [0.083, 1.343, 9.679], [1.712, 7.989, 5.392], [6.412, 10.393, 14.392], [0.782, 5.755, 18.193], [2.204, 5.788, 22.117], [0.357, 2.344, 19.518], [10.178, 2.293, 21.91], [2.603, 4.282, 15.996], [2.205, 9.289, 22.12], [7.685, 1.973, 19.669], [4.694, 6.065, 19.536], [5.912, 2.27, 15.539], [9.985, 5.569, 19.753], [0.149, 10.201, 15.702], [3.671, 9.287, 23.517], [6.335, 0.544, 22.415], [7.45, 2.296, 22.118], [4.923, 5.794, 21.933], [6.335, 7.542, 22.415], [0.578, 9.118, 18.129], [4.966, 0.541, 23.89], [4.32, 2.66, 17.592], [7.781, 4.044, 23.934], [10.13, 9.46, 19.869], [6.07, 3.098, 19.467], [0.864, 4.117, 20.361], [7.448, 9.294, 22.12], [3.451, 7.817, 19.588], [3.671, 2.287, 23.517], [8.928, 2.293, 23.498], [10.22, 7.543, 23.865], [7.78, 0.545, 23.933], [10.176, 5.792, 21.91], [3.67, 5.788, 23.515], [4.922, 9.293, 21.934], [0.614, 7.521, 20.17], [2.382, 2.319, 16.774], [2.523, 7.537, 23.933], [8.369, 8.813, 19.596], [2.523, 4.038, 23.933], [4.966, 7.539, 23.89], [1.091, 0.538, 22.398], [8.673, 6.326, 18.472], [1.877, 7.387, 18.373], [1.091, 4.037, 22.395], [3.842, 0.486, 19.765], [2.522, 0.537, 23.938], [9.099, 0.835, 16.846], [8.928, 5.792, 23.497], [4.048, 2.494, 19.702], [2.2, 2.492, 18.845], [10.221, 4.039, 23.866], [9.318, 0.82, 19.017], [10.218, 0.542, 23.866], [4.966, 4.041, 23.891], [6.07, 7.497, 20.251], [4.924, 2.294, 21.934], [6.501, 0.448, 20.323], [9.041, 3.572, 19.576], [4.93, 9.397, 19.824], [3.771, 4.437, 20.052], [2.206, 2.286, 22.119], [7.44, 7.929, 18.115], [1.09, 7.539, 22.395], [8.927, 9.292, 23.498], [6.154, 3.52, 17.299], [7.45, 5.793, 22.118], [6.985, 7.261, 16.067], [8.276, 9.522, 16.943], [7.781, 7.542, 23.932], [6.335, 4.043, 22.416], [10.176, 9.292, 21.91], [2.362, 0.278, 17.079], [0.892, 0.556, 20.358], [2.761, 1.721, 14.904], [5.985, 5.392, 18.227], [4.506, 9.736, 15.874], [7.586, 2.068, 17.633], [2.071, 8.264, 16.472], [9.063, 2.952, 12.39], [10.037, 4.723, 16.354], [1.606, 0.342, 13.236], [5.143, 5.062, 15.779], [2.658, 3.744, 9.576], [4.346, 3.297, 13.927], [5.731, 2.485, 10.647], [8.245, 8.987, 14.483], [0.211, 2.329, 17.216], [0.192, 5.088, 14.065], [3.375, 6.511, 14.791], [2.482, 7.574, 9.79]]}, "structure_after_r2SCAN": {"cell_angstrom": [10.5, 10.5, 29.0], "elements": "O Si Si Si O O O Si O O O O O O O Si O O Si Si O O Si O O Si O O Si O Si O Si O Si O O O Si O O O O O Si Si O O O Si O O O O Si O O Si O O O O O Si O Si O Si Si Si O O O O Hf O O O Hf Hf O Hf O Hf Hf O O Hf O O O O Hf O O O O Hf Hf O O O Hf O O Hf O O O O Hf O Hf Hf O O Hf Hf Hf O O O O O O O O O Hf O O Hf Hf Hf Hf O O O O Hf O O O O O Ba O O Ba Sr Ba O O Sr Ba Sr O O O Sr", "tags": "0001010110010101001110110111000101111000000100001001010101111010110001011212121111122222121211121222222211212221121212112122121111212212112221111111111111111111", "positions_angstrom": [[7.743, 0.365, 5.396], [9.655, 6.299, 8.015], [7.18, 1.645, 6.271], [8.8, 6.919, 10.997], [1.966, 5.513, 5.598], [9.333, 2.369, 9.826], [10.245, 7.582, 7.23], [3.381, 7.388, 13.179], [1.123, 1.867, 10.852], [6.762, 8.245, 5.201], [7.498, 1.3, 7.849], [6.796, 2.348, 12.874], [8.402, 5.485, 7.364], [7.703, 4.736, 15.768], [0.429, 5.288, 7.936], [1.431, 9.812, 16.508], [3.124, 0.401, 6.622], [3.268, 7.054, 7.36], [3.71, 5.705, 15.92], [2.207, 3.11, 10.955], [7.293, 6.384, 11.178], [9.973, 4.476, 5.644], [6.003, 6.029, 12.156], [6.774, 6.081, 13.615], [5.882, 6.712, 7.189], [0.831, 5.581, 12.601], [8.814, 8.474, 11.443], [7.38, 10.215, 9.969], [1.796, 0.036, 7.492], [5.55, 1.588, 6.072], [4.544, 6.226, 7.947], [4.744, 7.09, 12.303], [3.195, 3.532, 8.039], [9.253, 6.792, 9.464], [6.955, 1.59, 14.308], [10.068, 10.314, 9.962], [8.548, 1.584, 14.831], [1.057, 1.199, 8.387], [6.973, 10.341, 8.398], [4.412, 6.795, 5.062], [4.245, 4.676, 7.565], [9.366, 8.758, 5.21], [4.045, 2.17, 8.147], [5.449, 4.597, 11.82], [7.913, 9.271, 5.791], [8.308, 4.665, 5.967], [7.144, 5.593, 5.163], [2.264, 9.379, 8.538], [3.445, 2.472, 11.717], [2.872, 6.86, 5.782], [5.365, 10.351, 8.04], [4.557, 6.486, 9.49], [7.734, 9.245, 7.439], [3.158, 8.95, 13.231], [6.051, 6.814, 5.577], [8.939, 0.364, 12.266], [7.751, 3.126, 5.941], [8.782, 10.044, 10.92], [5.834, 9.106, 17.794], [3.663, 6.437, 17.349], [2.047, 6.691, 12.421], [1.903, 3.441, 7.027], [9.982, 6.135, 11.797], [0.908, 4.65, 6.504], [1.361, 4.266, 11.76], [6.774, 5.94, 15.237], [0.64, 10.018, 6.521], [0.274, 8.526, 6.03], [4.538, 0.976, 7.19], [0.052, 1.373, 9.644], [1.712, 7.989, 5.392], [6.51, 10.543, 14.208], [0.983, 5.924, 17.97], [2.39, 5.966, 21.868], [0.523, 2.502, 19.305], [10.363, 2.471, 21.661], [2.767, 4.419, 15.789], [2.391, 9.467, 21.87], [7.854, 2.163, 19.444], [4.862, 6.244, 19.318], [6.04, 2.434, 15.353], [10.184, 5.75, 19.525], [0.298, 10.375, 15.49], [3.857, 9.465, 23.268], [6.521, 0.722, 22.166], [7.636, 2.474, 21.869], [5.109, 5.972, 21.684], [6.521, 7.72, 22.166], [0.736, 9.28, 17.897], [5.152, 0.719, 23.641], [4.473, 2.837, 17.391], [7.967, 4.222, 23.685], [10.285, 9.618, 19.633], [6.245, 3.283, 19.243], [1.037, 4.293, 20.112], [7.634, 9.472, 21.871], [3.63, 8.004, 19.359], [3.857, 2.465, 23.268], [9.114, 2.47, 23.249], [10.406, 7.721, 23.616], [7.965, 0.723, 23.684], [10.362, 5.97, 21.661], [3.856, 5.966, 23.266], [5.108, 9.471, 21.685], [0.797, 7.692, 19.928], [2.542, 2.465, 16.59], [2.709, 7.715, 23.684], [8.549, 8.917, 19.342], [2.709, 4.216, 23.684], [5.152, 7.717, 23.641], [1.277, 0.716, 22.149], [8.888, 6.445, 18.172], [2.047, 7.566, 18.147], [1.277, 4.215, 22.146], [4.026, 0.656, 19.526], [2.708, 0.715, 23.689], [9.242, 0.985, 16.659], [9.114, 5.969, 23.248], [4.221, 2.667, 19.493], [2.368, 2.642, 18.655], [10.407, 4.217, 23.617], [9.461, 0.97, 18.811], [10.404, 0.72, 23.616], [5.152, 4.219, 23.642], [6.259, 7.669, 20.001], [5.11, 2.472, 21.685], [6.686, 0.626, 20.076], [9.217, 3.757, 19.336], [5.112, 9.577, 19.579], [3.946, 4.61, 19.828], [2.391, 2.464, 21.87], [7.59, 8.028, 17.892], [1.276, 7.717, 22.146], [9.112, 9.47, 23.249], [6.301, 3.69, 17.09], [7.636, 5.971, 21.869], [7.132, 7.403, 15.795], [8.44, 9.67, 16.735], [7.967, 7.72, 23.683], [6.521, 4.221, 22.167], [10.362, 9.47, 21.661], [2.538, 0.41, 16.867], [1.059, 0.713, 20.111], [2.885, 1.86, 14.721], [6.176, 5.6, 18.015], [4.638, 9.753, 15.647], [7.763, 2.259, 17.412], [2.196, 8.413, 16.218], [9.21, 3.007, 12.379], [10.087, 4.846, 16.276], [1.714, 0.459, 13.114], [5.277, 5.203, 15.608], [2.64, 3.792, 9.539], [4.434, 3.412, 13.77], [5.832, 2.562, 10.514], [8.417, 9.216, 14.29], [0.373, 2.462, 17.02], [0.31, 5.13, 14.012], [3.529, 6.676, 14.623], [2.58, 7.63, 9.867]]}, "run_times": ["melt and quench of 2 cells with the learned potential PET-MAD, 64 runs (160 atoms): 2,020 to 5,320 s each on 4 vCPUs (AMD EPYC, Intel Xeon).", "r²SCAN relaxation, 127 runs (160 atoms): 115 to 1,219 s each on 16 vCPUs (AMD EPYC, Intel Xeon).", "HSE06 single point, 4 runs (160 atoms): 393 to 486 s each on 16 vCPUs (AMD EPYC)."]}